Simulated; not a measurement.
{"material": "amorphous Al₂Be₂O₅ on 4H-SiC", "family": "amorphous insulators on GaN and silicon carbide", "design": {"channel": "4H-SiC", "host": "Al", "guest": "Be", "share": 0.5, "nitrogen": 0}, "what": "one periodic stack of amorphous Al₂Be₂O₅ and 4H-SiC(0001), with two interfaces", "formula": "Al28Be28C120H24O82Si120", "method": "Quenched from the melt with the learned potential PET-MAD, and partly relaxed in r²SCAN with the channel's inner planes held. The barriers use this stack's line-up, HSE06 edges for the channel, and dielectric-dependent PBE0 edges for the vibrating glass. The channel is two mirrored halves, whose backs are capped with hydrogen and face each other across a gap.", "check_against_measurements": {"summary": "Barriers for holes were compared with 18 photoemission values from three groups, mostly of simple oxides on GaN. A change of insulator within one group's values was 0.63 eV off, against 1.03 eV for predicting no change, but among the metal oxides alone it was hardly better than predicting no change. Barriers for electrons failed the same check (1.6 eV off, no better than no change), and oxynitrides, the interface's own dipole and the other properties are unchecked.", "properties": {"barrier for holes": {"bar": "missed, with an error in a change of 0.63 eV, where 0.5 was allowed and predicting no change gives 1.03", "least_change_taken_as_resolved": "0.65 eV"}}, "failed": {"barrier for electrons": "an error in a change of 1.63 eV, against a bar of 0.50 and 1.60 for predicting no change"}}, "known_limit": "Against 12 measured cases on GaN and SiC, ten of this method's conduction edges were within about 0.8 eV, as often high as low. MgO's was about 3 eV too low, and that of an oxide of Al and Ti 1.5 eV too high. So a change in the barrier for electrons between insulators was no better than predicting none.", "caveats": ["By our own rule, a cell is partly crystallised if its cations' strongest Bragg peak is over half a perfect crystal's. Glassy ones have 0.15 to 0.4 of it, and some lie between.", "The hybrid's gaps of these glasses can miss those of real films by about 2 eV either way. Silica's is 9.9 eV against a measured 8.9 (Afanas'ev and Stesmans, 2000), and MgO's barriers on GaN are 2.3 eV for holes and 0.1 for electrons, against a measured 1.2 and 2.8 (Supardan and colleagues, 2019)."], "against_photoemission": "This very pair wasn't compared. In the check's Al₂O₃ on 4H-SiC, the insulator's conduction edge over the channel's valence edge is 0.82 eV below one group's measured value, and the barrier for holes is 0.71 eV above one group's measured value. In the check's Al₂Hf₂O₇ on 4H-SiC, the insulator's conduction edge over the channel's valence edge is 0.24 eV below one group's measured value, and the barrier for holes is 1.01 eV above one group's measured value. This design may miss by another amount.", "quench_ps": 13.8, "partly_crystallised": false, "strongest_bragg_peak_of_the_cations": 0.213, "barriers_ev": {"electrons": 1.503, "holes": 3.028}, "r2scan_gap_at_one_k_point_ev": 2.33, "largest_force_left_ev_angstrom": 0.096, "structure_from_learned_potential": {"lattice_angstrom": [[9.228, 5.328, 0.0], [-9.228, 5.328, 0.0], [0.0, 0.0, 44.484]], "sites_fractional": [["Si", 0.0017, 0.4994, 0.6137], ["Si", 0.1696, 0.8307, 0.6152], ["Si", 0.9998, 0.0033, 0.6161], ["Si", 0.1676, 0.3335, 0.6156], ["Si", 0.3334, 0.6666, 0.6138], ["Si", 0.3285, 0.162, 0.6173], ["Si", 0.4928, 0.494, 0.6181], ["Si", 0.6623, 0.8296, 0.6159], ["Si", 0.5043, 0.0014, 0.6165], ["Si", 0.6654, 0.3385, 0.615], ["Si", 0.8383, 0.6709, 0.6172], ["Si", 0.8308, 0.1675, 0.6144], ["C", 0.1665, 0.6649, 0.6003], ["C", 0.3356, 0.9991, 0.6028], ["C", 0.166, 0.1673, 0.6019], ["C", 0.3323, 0.4995, 0.6016], ["C", 0.4993, 0.8341, 0.6011], ["C", 0.4945, 0.3303, 0.6023], ["C", 0.6653, 0.6622, 0.6036], ["C", 0.8303, 0.9987, 0.6025], ["C", 0.6661, 0.1692, 0.6017], ["C", 0.8363, 0.5036, 0.602], ["C", 0.0033, 0.8366, 0.6025], ["C", 0.9996, 0.3314, 0.6012], ["Si", 0.1666, 0.6665, 0.5585], ["Si", 0.3339, 0.0001, 0.5598], ["Si", 0.1668, 0.1669, 0.5595], ["Si", 0.3335, 0.4996, 0.5593], ["Si", 0.4999, 0.8337, 0.5591], ["Si", 0.4985, 0.3328, 0.5598], ["Si", 0.6662, 0.6653, 0.5603], ["Si", 0.8328, 0.9995, 0.5596], ["Si", 0.6661, 0.1669, 0.5592], ["Si", 0.8338, 0.5012, 0.5594], ["Si", 0.0006, 0.8339, 0.5597], ["Si", 0.0001, 0.3328, 0.5589], ["C", 0.1667, 0.5, 0.5454], ["C", 0.3333, 0.8333, 0.5454], ["C", 0.1667, 1.0, 0.5454], ["C", 0.3333, 0.3333, 0.5454], ["C", 0.5, 0.6667, 0.5454], ["C", 0.5, 0.1667, 0.5454], ["C", 0.6667, 0.5, 0.5454], ["C", 0.8333, 0.8333, 0.5454], ["C", 0.6667, 1.0, 0.5454], ["C", 0.8333, 0.3333, 0.5454], ["C", 0.0, 0.6667, 0.5454], ["C", 0.0, 0.1667, 0.5454], ["Si", 0.1667, 0.5, 0.5028], ["Si", 0.3333, 0.8333, 0.5028], ["Si", 0.1667, 1.0, 0.5028], ["Si", 0.3333, 0.3333, 0.5028], ["Si", 0.5, 0.6667, 0.5028], ["Si", 0.5, 0.1667, 0.5028], ["Si", 0.6667, 0.5, 0.5028], ["Si", 0.8333, 0.8333, 0.5028], ["Si", 0.6667, 1.0, 0.5028], ["Si", 0.8333, 0.3333, 0.5028], ["Si", 0.0, 0.6667, 0.5028], ["Si", 0.0, 0.1667, 0.5028], ["C", 0.1667, 0.6667, 0.4887], ["C", 0.3333, 0.0, 0.4887], ["C", 0.1667, 0.1667, 0.4887], ["C", 0.3333, 0.5, 0.4887], ["C", 0.5, 0.8333, 0.4887], ["C", 0.5, 0.3333, 0.4887], ["C", 0.6667, 0.6667, 0.4887], ["C", 0.8333, 0.0, 0.4887], ["C", 0.6667, 0.1667, 0.4887], ["C", 0.8333, 0.5, 0.4887], ["C", 0.0, 0.8333, 0.4887], ["C", 0.0, 0.3333, 0.4887], ["Si", 0.1667, 0.6667, 0.4462], ["Si", 0.3333, 0.0, 0.4462], ["Si", 0.1667, 0.1667, 0.4462], ["Si", 0.3333, 0.5, 0.4462], ["Si", 0.5, 0.8333, 0.4462], ["Si", 0.5, 0.3333, 0.4462], ["Si", 0.6667, 0.6667, 0.4462], ["Si", 0.8333, 0.0, 0.4462], ["Si", 0.6667, 0.1667, 0.4462], ["Si", 0.8333, 0.5, 0.4462], ["Si", 0.0, 0.8333, 0.4462], ["Si", 0.0, 0.3333, 0.4462], ["C", 1.0, 0.5, 0.4322], ["C", 0.1667, 0.8333, 0.4322], ["C", 0.0, 0.0, 0.4322], ["C", 0.1667, 0.3333, 0.4322], ["C", 0.3333, 0.6667, 0.4322], ["C", 0.3333, 0.1667, 0.4322], ["C", 0.5, 0.5, 0.4322], ["C", 0.6667, 0.8333, 0.4322], ["C", 0.5, 1.0, 0.4322], ["C", 0.6667, 0.3333, 0.4322], ["C", 0.8333, 0.6667, 0.4322], ["C", 0.8333, 0.1667, 0.4322], ["Si", 1.0, 0.5, 0.3896], ["Si", 0.1667, 0.8333, 0.3896], ["Si", 0.0, 0.0, 0.3896], ["Si", 0.1667, 0.3333, 0.3896], ["Si", 0.3333, 0.6667, 0.3896], ["Si", 0.3333, 0.1667, 0.3896], ["Si", 0.5, 0.5, 0.3896], ["Si", 0.6667, 0.8333, 0.3896], ["Si", 0.5, 1.0, 0.3896], ["Si", 0.6667, 0.3333, 0.3896], ["Si", 0.8333, 0.6667, 0.3896], ["Si", 0.8333, 0.1667, 0.3896], ["C", 0.1667, 0.6667, 0.3755], ["C", 0.3333, 0.0, 0.3755], ["C", 0.1667, 0.1667, 0.3755], ["C", 0.3333, 0.5, 0.3755], ["C", 0.5, 0.8333, 0.3755], ["C", 0.5, 0.3333, 0.3755], ["C", 0.6667, 0.6667, 0.3755], ["C", 0.8333, 0.0, 0.3755], ["C", 0.6667, 0.1667, 0.3755], ["C", 0.8333, 0.5, 0.3755], ["C", 0.0, 0.8333, 0.3755], ["C", 0.0, 0.3333, 0.3755], ["H", 0.1667, 0.6667, 0.3514], ["H", 0.3333, 0.0, 0.3514], ["H", 0.1667, 0.1667, 0.3514], ["H", 0.3333, 0.5, 0.3514], ["H", 0.5, 0.8333, 0.3514], ["H", 0.5, 0.3333, 0.3514], ["H", 0.6667, 0.6667, 0.3514], ["H", 0.8333, 0.0, 0.3514], ["H", 0.6667, 0.1667, 0.3514], ["H", 0.8333, 0.5, 0.3514], ["H", 0.0, 0.8333, 0.3514], ["H", 0.0, 0.3333, 0.3514], ["Si", 0.999, 0.5023, 0.9987], ["Si", 0.1652, 0.8319, 0.9994], ["Si", 0.0051, 0.0048, 0.9987], ["Si", 0.1672, 0.3391, 0.001], ["Si", 0.3347, 0.6703, 0.9999], ["Si", 0.3333, 0.1717, 0.9999], ["Si", 0.5013, 0.509, 0.0029], ["Si", 0.6675, 0.8353, 0.9998], ["Si", 0.4972, 0.0037, 0.9987], ["Si", 0.6673, 0.337, 0.9998], ["Si", 0.8356, 0.6714, 0.9995], ["Si", 0.8347, 0.1752, 0.9994], ["C", 0.1663, 0.6667, 0.0138], ["C", 0.3307, 0.0028, 0.0134], ["C", 0.167, 0.17, 0.0136], ["C", 0.3337, 0.5044, 0.0153], ["C", 0.5022, 0.8382, 0.0134], ["C", 0.5002, 0.3379, 0.0141], ["C", 0.67, 0.6718, 0.015], ["C", 0.8359, 0.0044, 0.0121], ["C", 0.6653, 0.1695, 0.0137], ["C", 0.8338, 0.5036, 0.0134], ["C", 0.001, 0.8373, 0.014], ["C", 0.0004, 0.3385, 0.0144], ["Si", 0.1664, 0.6662, 0.0563], ["Si", 0.3326, 0.0003, 0.0562], ["Si", 0.1663, 0.1664, 0.0565], ["Si", 0.3331, 0.5008, 0.0572], ["Si", 0.5006, 0.8344, 0.0562], ["Si", 0.5, 0.3336, 0.0568], ["Si", 0.6677, 0.6677, 0.0571], ["Si", 0.8338, 0.0006, 0.0559], ["Si", 0.6663, 0.1671, 0.0562], ["Si", 0.8337, 0.5007, 0.0562], ["Si", 0.0003, 0.8342, 0.0563], ["Si", 0.9999, 0.3348, 0.0566], ["C", 0.1667, 0.5, 0.0706], ["C", 0.3333, 0.8333, 0.0706], ["C", 0.1667, 1.0, 0.0706], ["C", 0.3333, 0.3333, 0.0706], ["C", 0.5, 0.6667, 0.0706], ["C", 0.5, 0.1667, 0.0706], ["C", 0.6667, 0.5, 0.0706], ["C", 0.8333, 0.8333, 0.0706], ["C", 0.6667, 1.0, 0.0706], ["C", 0.8333, 0.3333, 0.0706], ["C", 0.0, 0.6667, 0.0706], ["C", 0.0, 0.1667, 0.0706], ["Si", 0.1667, 0.5, 0.1132], ["Si", 0.3333, 0.8333, 0.1132], ["Si", 0.1667, 1.0, 0.1132], ["Si", 0.3333, 0.3333, 0.1132], ["Si", 0.5, 0.6667, 0.1132], ["Si", 0.5, 0.1667, 0.1132], ["Si", 0.6667, 0.5, 0.1132], ["Si", 0.8333, 0.8333, 0.1132], ["Si", 0.6667, 1.0, 0.1132], ["Si", 0.8333, 0.3333, 0.1132], ["Si", 0.0, 0.6667, 0.1132], ["Si", 0.0, 0.1667, 0.1132], ["C", 0.1667, 0.6667, 0.1274], ["C", 0.3333, 0.0, 0.1274], ["C", 0.1667, 0.1667, 0.1274], ["C", 0.3333, 0.5, 0.1274], ["C", 0.5, 0.8333, 0.1274], ["C", 0.5, 0.3333, 0.1274], ["C", 0.6667, 0.6667, 0.1274], ["C", 0.8333, 0.0, 0.1274], ["C", 0.6667, 0.1667, 0.1274], ["C", 0.8333, 0.5, 0.1274], ["C", 0.0, 0.8333, 0.1274], ["C", 0.0, 0.3333, 0.1274], ["Si", 0.1667, 0.6667, 0.1698], ["Si", 0.3333, 0.0, 0.1698], ["Si", 0.1667, 0.1667, 0.1698], ["Si", 0.3333, 0.5, 0.1698], ["Si", 0.5, 0.8333, 0.1698], ["Si", 0.5, 0.3333, 0.1698], ["Si", 0.6667, 0.6667, 0.1698], ["Si", 0.8333, 0.0, 0.1698], ["Si", 0.6667, 0.1667, 0.1698], ["Si", 0.8333, 0.5, 0.1698], ["Si", 0.0, 0.8333, 0.1698], ["Si", 0.0, 0.3333, 0.1698], ["C", 1.0, 0.5, 0.1838], ["C", 0.1667, 0.8333, 0.1838], ["C", 0.0, 0.0, 0.1838], ["C", 0.1667, 0.3333, 0.1838], ["C", 0.3333, 0.6667, 0.1838], ["C", 0.3333, 0.1667, 0.1838], ["C", 0.5, 0.5, 0.1838], ["C", 0.6667, 0.8333, 0.1838], ["C", 0.5, 1.0, 0.1838], ["C", 0.6667, 0.3333, 0.1838], ["C", 0.8333, 0.6667, 0.1838], ["C", 0.8333, 0.1667, 0.1838], ["Si", 1.0, 0.5, 0.2264], ["Si", 0.1667, 0.8333, 0.2264], ["Si", 0.0, 0.0, 0.2264], ["Si", 0.1667, 0.3333, 0.2264], ["Si", 0.3333, 0.6667, 0.2264], ["Si", 0.3333, 0.1667, 0.2264], ["Si", 0.5, 0.5, 0.2264], ["Si", 0.6667, 0.8333, 0.2264], ["Si", 0.5, 1.0, 0.2264], ["Si", 0.6667, 0.3333, 0.2264], ["Si", 0.8333, 0.6667, 0.2264], ["Si", 0.8333, 0.1667, 0.2264], ["C", 0.1667, 0.6667, 0.2406], ["C", 0.3333, 0.0, 0.2406], ["C", 0.1667, 0.1667, 0.2406], ["C", 0.3333, 0.5, 0.2406], ["C", 0.5, 0.8333, 0.2406], ["C", 0.5, 0.3333, 0.2406], ["C", 0.6667, 0.6667, 0.2406], ["C", 0.8333, 0.0, 0.2406], ["C", 0.6667, 0.1667, 0.2406], ["C", 0.8333, 0.5, 0.2406], ["C", 0.0, 0.8333, 0.2406], ["C", 0.0, 0.3333, 0.2406], ["H", 0.1667, 0.6667, 0.2646], ["H", 0.3333, 0.0, 0.2646], ["H", 0.1667, 0.1667, 0.2646], ["H", 0.3333, 0.5, 0.2646], ["H", 0.5, 0.8333, 0.2646], ["H", 0.5, 0.3333, 0.2646], ["H", 0.6667, 0.6667, 0.2646], ["H", 0.8333, 0.0, 0.2646], ["H", 0.6667, 0.1667, 0.2646], ["H", 0.8333, 0.5, 0.2646], ["H", 0.0, 0.8333, 0.2646], ["H", 0.0, 0.3333, 0.2646], ["Be", 0.1423, 0.0853, 0.9321], ["Al", 0.6532, 0.355, 0.6883], ["O", 0.8158, 0.4147, 0.9069], ["Be", 0.5381, 0.3947, 0.7384], ["O", 0.9558, 0.3405, 0.7054], ["O", 0.5297, 0.0094, 0.6536], ["Al", 0.0585, 0.2061, 0.7773], ["Al", 0.9764, 0.518, 0.7139], ["O", 0.145, 0.9213, 0.807], ["O", 0.6712, 0.8127, 0.9624], ["O", 0.5535, 0.4007, 0.8131], ["O", 0.3269, 0.4884, 0.7132], ["O", 0.3556, 0.9712, 0.7027], ["Be", 0.3623, 0.0222, 0.7361], ["Al", 0.3784, 0.8415, 0.7716], ["O", 0.9861, 0.506, 0.961], ["Al", 0.804, 0.424, 0.7694], ["Be", 0.0499, 0.6701, 0.9464], ["O", 0.6538, 0.3434, 0.9628], ["O", 0.5228, 0.3941, 0.9127], ["O", 0.8564, 0.7976, 0.8134], ["Al", 0.9563, 0.1945, 0.8886], ["Al", 0.9974, 0.5204, 0.8919], ["O", 0.9797, 0.5296, 0.7529], ["O", 0.1535, 0.81, 0.9635], ["O", 0.3719, 0.6796, 0.8574], ["O", 0.7653, 0.2424, 0.7556], ["O", 0.4474, 0.4748, 0.8616], ["O", 0.7641, 0.5744, 0.7733], ["Be", 0.1623, 0.0804, 0.6756], ["O", 0.4971, 0.5, 0.7574], ["O", 0.0387, 0.3919, 0.911], ["Be", 0.3314, 0.4294, 0.745], ["O", 0.3445, 0.1955, 0.9622], ["Al", 0.7149, 0.8167, 0.826], ["O", 0.7948, 0.1564, 0.9072], ["Al", 0.185, 0.8445, 0.6907], ["O", 0.4623, 0.4792, 0.6542], ["O", 0.8321, 0.4158, 0.8096], ["O", 0.8405, 0.1995, 0.9638], ["Al", 0.9179, 0.1327, 0.8293], ["O", 0.2467, 0.0538, 0.7481], ["Al", 0.8413, 0.8384, 0.9465], ["O", 0.0284, 0.4986, 0.6512], ["Be", 0.1062, 0.638, 0.7735], ["O", 0.4798, 0.0157, 0.7557], ["O", 0.5023, 0.7616, 0.7001], ["Be", 0.5261, 0.4117, 0.8459], ["Al", 0.504, 0.359, 0.9514], ["O", 0.3391, 0.8577, 0.9089], ["Be", 0.435, 0.4538, 0.8955], ["O", 0.7994, 0.7825, 0.697], ["O", 0.3066, 0.1437, 0.6535], ["O", 0.3534, 0.5005, 0.917], ["Be", 0.8753, 0.9301, 0.7535], ["O", 0.5967, 0.3264, 0.7609], ["Be", 0.9467, 0.9289, 0.8794], ["Al", 0.6311, 0.327, 0.8984], ["Al", 0.8639, 0.3175, 0.935], ["Al", 0.5519, 0.6859, 0.7692], ["O", 0.8137, 0.5156, 0.7014], ["O", 0.403, 0.6995, 0.7546], ["Al", 0.8394, 0.1763, 0.7294], ["O", 0.9709, 0.8675, 0.7645], ["O", 0.0062, 0.9972, 0.9602], ["Be", 0.6863, 0.7976, 0.8932], ["Be", 0.9353, 0.8708, 0.6744], ["O", 0.5499, 0.7723, 0.9105], ["Al", 0.5673, 0.9906, 0.8272], ["Al", 0.4767, 0.6553, 0.9425], ["Be", 0.4818, 0.0592, 0.6825], ["O", 0.8442, 0.6886, 0.9625], ["O", 0.6294, 0.1837, 0.6943], ["O", 0.8631, 0.6947, 0.6537], ["Al", 0.1785, 0.3703, 0.9278], ["O", 0.4106, 0.8459, 0.8101], ["Be", 0.5992, 0.1636, 0.7694], ["O", 0.6495, 0.7474, 0.861], ["Al", 0.9978, 0.4288, 0.8247], ["Be", 0.1509, 0.9162, 0.7704], ["Be", 0.1727, 0.6482, 0.663], ["Be", 0.4857, 0.6302, 0.8493], ["Al", 0.1742, 0.8552, 0.8932], ["O", 0.9415, 0.2794, 0.8534], ["O", 0.6133, 0.3389, 0.8601], ["O", 0.5107, 0.3717, 0.7049], ["O", 0.3483, 0.668, 0.9637], ["Be", 0.6421, 0.0892, 0.8952], ["O", 0.9211, 0.0439, 0.8644], ["Be", 0.8588, 0.7284, 0.7831], ["O", 0.2473, 0.8482, 0.8554], ["O", 0.0542, 0.6828, 0.9112], ["Be", 0.8065, 0.6485, 0.6863], ["O", 0.637, 0.821, 0.6518], ["O", 0.7035, 0.8264, 0.7492], ["Al", 0.6555, 0.317, 0.8235], ["O", 0.1058, 0.1925, 0.912], ["O", 0.0585, 0.8937, 0.8686], ["Be", 0.0069, 0.9328, 0.8039], ["O", 0.5449, 0.146, 0.9097], ["O", 0.1424, 0.5934, 0.8036], ["O", 0.2254, 0.0116, 0.9185], ["O", 0.1688, 0.3424, 0.9652], ["O", 0.5056, 0.5169, 0.965], ["O", 0.3298, 0.6706, 0.6514], ["O", 0.7517, 0.0366, 0.7018], ["O", 0.2146, 0.2045, 0.7001], ["Be", 0.1503, 0.8999, 0.8405], ["O", 0.1799, 0.8005, 0.6514], ["Be", 0.3891, 0.6498, 0.7205], ["Al", 0.2455, 0.7045, 0.8353], ["O", 0.7327, 0.9902, 0.8184], ["O", 0.557, 0.6826, 0.8079], ["Al", 0.002, 0.3297, 0.6677], ["O", 0.065, 0.5591, 0.8555], ["O", 0.9968, 0.2951, 0.7997], ["O", 0.5918, 0.1466, 0.808], ["O", 0.0241, 0.083, 0.8063], ["O", 0.0791, 0.9205, 0.6921], ["O", 0.2001, 0.7946, 0.7615], ["Al", 0.3538, 0.3749, 0.6854], ["Al", 0.4429, 0.8146, 0.8858], ["Al", 0.6885, 0.8507, 0.7087], ["O", 0.9995, 0.0104, 0.6528], ["O", 0.6696, 0.3637, 0.6503], ["Be", 0.4864, 0.7471, 0.6662], ["O", 0.5701, 0.9835, 0.8674], ["O", 0.2183, 0.2846, 0.7567], ["O", 0.9325, 0.0977, 0.7484], ["Al", 0.3882, 0.0124, 0.9317], ["O", 0.1576, 0.3339, 0.6532], ["O", 0.8375, 0.8511, 0.9074], ["Be", 0.2136, 0.1642, 0.7337], ["Be", 0.5987, 0.4634, 0.7821], ["Be", 0.6977, 0.1013, 0.6751], ["O", 0.1375, 0.6604, 0.6981], ["O", 0.8362, 0.1884, 0.652], ["O", 0.4822, 0.0053, 0.9629]]}, "structure_after_r2scan": {"lattice_angstrom": [[9.228, 5.328, 0.0], [-9.228, 5.328, 0.0], [0.0, 0.0, 44.484]], "sites_fractional": [["Si", 0.0012, 0.4974, 0.6139], ["Si", 0.1693, 0.829, 0.6154], ["Si", 0.9997, 0.0013, 0.6163], ["Si", 0.1678, 0.3317, 0.6157], ["Si", 0.3332, 0.6649, 0.614], ["Si", 0.3287, 0.1612, 0.6175], ["Si", 0.4933, 0.4926, 0.6183], ["Si", 0.662, 0.8278, 0.6163], ["Si", 0.5044, 0.9999, 0.6166], ["Si", 0.6652, 0.3367, 0.6152], ["Si", 0.8382, 0.6692, 0.6172], ["Si", 0.8306, 0.1656, 0.6145], ["C", 0.1662, 0.6634, 0.6005], ["C", 0.3353, 0.9978, 0.6031], ["C", 0.1659, 0.1657, 0.6019], ["C", 0.3325, 0.4982, 0.6018], ["C", 0.4993, 0.8325, 0.6013], ["C", 0.495, 0.3293, 0.6024], ["C", 0.6656, 0.6613, 0.6037], ["C", 0.8301, 0.997, 0.6027], ["C", 0.6662, 0.168, 0.6018], ["C", 0.836, 0.5018, 0.6021], ["C", 0.0034, 0.8351, 0.6025], ["C", 0.9996, 0.3299, 0.6013], ["Si", 0.1665, 0.6661, 0.5586], ["Si", 0.334, 0.9999, 0.56], ["Si", 0.1668, 0.1667, 0.5596], ["Si", 0.3334, 0.4993, 0.5594], ["Si", 0.4998, 0.8334, 0.5592], ["Si", 0.4984, 0.3325, 0.5599], ["Si", 0.6661, 0.6649, 0.5604], ["Si", 0.8326, 0.9991, 0.5597], ["Si", 0.6661, 0.1666, 0.5594], ["Si", 0.8339, 0.5008, 0.5595], ["Si", 0.0008, 0.8338, 0.5598], ["Si", 0.0, 0.3325, 0.559], ["C", 0.1667, 0.5, 0.5454], ["C", 0.3333, 0.8333, 0.5454], ["C", 0.1667, 1.0, 0.5454], ["C", 0.3333, 0.3333, 0.5454], ["C", 0.5, 0.6667, 0.5454], ["C", 0.5, 0.1667, 0.5454], ["C", 0.6667, 0.5, 0.5454], ["C", 0.8333, 0.8333, 0.5454], ["C", 0.6667, 1.0, 0.5454], ["C", 0.8333, 0.3333, 0.5454], ["C", 0.0, 0.6667, 0.5454], ["C", 0.0, 0.1667, 0.5454], ["Si", 0.1667, 0.5, 0.5028], ["Si", 0.3333, 0.8333, 0.5028], ["Si", 0.1667, 1.0, 0.5028], ["Si", 0.3333, 0.3333, 0.5028], ["Si", 0.5, 0.6667, 0.5028], ["Si", 0.5, 0.1667, 0.5028], ["Si", 0.6667, 0.5, 0.5028], ["Si", 0.8333, 0.8333, 0.5028], ["Si", 0.6667, 1.0, 0.5028], ["Si", 0.8333, 0.3333, 0.5028], ["Si", 0.0, 0.6667, 0.5028], ["Si", 0.0, 0.1667, 0.5028], ["C", 0.1667, 0.6667, 0.4887], ["C", 0.3333, 0.0, 0.4887], ["C", 0.1667, 0.1667, 0.4887], ["C", 0.3333, 0.5, 0.4887], ["C", 0.5, 0.8333, 0.4887], ["C", 0.5, 0.3333, 0.4887], ["C", 0.6667, 0.6667, 0.4887], ["C", 0.8333, 0.0, 0.4887], ["C", 0.6667, 0.1667, 0.4887], ["C", 0.8333, 0.5, 0.4887], ["C", 0.0, 0.8333, 0.4887], ["C", 0.0, 0.3333, 0.4887], ["Si", 0.1667, 0.6667, 0.4462], ["Si", 0.3333, 0.0, 0.4462], ["Si", 0.1667, 0.1667, 0.4462], ["Si", 0.3333, 0.5, 0.4462], ["Si", 0.5, 0.8333, 0.4462], ["Si", 0.5, 0.3333, 0.4462], ["Si", 0.6667, 0.6667, 0.4462], ["Si", 0.8333, 0.0, 0.4462], ["Si", 0.6667, 0.1667, 0.4462], ["Si", 0.8333, 0.5, 0.4462], ["Si", 0.0, 0.8333, 0.4462], ["Si", 0.0, 0.3333, 0.4462], ["C", 1.0, 0.5, 0.4322], ["C", 0.1667, 0.8333, 0.4322], ["C", 0.0, 0.0, 0.4322], ["C", 0.1667, 0.3333, 0.4322], ["C", 0.3333, 0.6667, 0.4322], ["C", 0.3333, 0.1667, 0.4322], ["C", 0.5, 0.5, 0.4322], ["C", 0.6667, 0.8333, 0.4322], ["C", 0.5, 1.0, 0.4322], ["C", 0.6667, 0.3333, 0.4322], ["C", 0.8333, 0.6667, 0.4322], ["C", 0.8333, 0.1667, 0.4322], ["Si", 1.0, 0.5, 0.3896], ["Si", 0.1667, 0.8333, 0.3896], ["Si", 0.0, 0.0, 0.3896], ["Si", 0.1667, 0.3333, 0.3896], ["Si", 0.3333, 0.6667, 0.3896], ["Si", 0.3333, 0.1667, 0.3896], ["Si", 0.5, 0.5, 0.3896], ["Si", 0.6667, 0.8333, 0.3896], ["Si", 0.5, 1.0, 0.3896], ["Si", 0.6667, 0.3333, 0.3896], ["Si", 0.8333, 0.6667, 0.3896], ["Si", 0.8333, 0.1667, 0.3896], ["C", 0.1667, 0.6667, 0.3755], ["C", 0.3333, 0.0, 0.3755], ["C", 0.1667, 0.1667, 0.3755], ["C", 0.3333, 0.5, 0.3755], ["C", 0.5, 0.8333, 0.3755], ["C", 0.5, 0.3333, 0.3755], ["C", 0.6667, 0.6667, 0.3755], ["C", 0.8333, 0.0, 0.3755], ["C", 0.6667, 0.1667, 0.3755], ["C", 0.8333, 0.5, 0.3755], ["C", 0.0, 0.8333, 0.3755], ["C", 0.0, 0.3333, 0.3755], ["H", 0.1667, 0.6667, 0.3514], ["H", 0.3333, 0.0, 0.3514], ["H", 0.1667, 0.1667, 0.3514], ["H", 0.3333, 0.5, 0.3514], ["H", 0.5, 0.8333, 0.3514], ["H", 0.5, 0.3333, 0.3514], ["H", 0.6667, 0.6667, 0.3514], ["H", 0.8333, 0.0, 0.3514], ["H", 0.6667, 0.1667, 0.3514], ["H", 0.8333, 0.5, 0.3514], ["H", 0.0, 0.8333, 0.3514], ["H", 0.0, 0.3333, 0.3514], ["Si", 0.9991, 0.5002, 0.999], ["Si", 0.165, 0.8296, 0.9996], ["Si", 0.0041, 0.0021, 0.999], ["Si", 0.1667, 0.3363, 0.001], ["Si", 0.3342, 0.6679, 0.0001], ["Si", 0.3339, 0.1687, 0.0001], ["Si", 0.5008, 0.5065, 0.003], ["Si", 0.6665, 0.8331, 0.0], ["Si", 0.4969, 0.0014, 0.9991], ["Si", 0.6679, 0.3352, 0.0001], ["Si", 0.8345, 0.669, 0.9999], ["Si", 0.8341, 0.1728, 0.9997], ["C", 0.1665, 0.665, 0.014], ["C", 0.3304, 0.0004, 0.0137], ["C", 0.1672, 0.1678, 0.0135], ["C", 0.3332, 0.5018, 0.0153], ["C", 0.5015, 0.8363, 0.0135], ["C", 0.5005, 0.3362, 0.0142], ["C", 0.6688, 0.6695, 0.0152], ["C", 0.8353, 0.0026, 0.0121], ["C", 0.665, 0.1674, 0.0139], ["C", 0.8339, 0.5018, 0.0136], ["C", 0.001, 0.8354, 0.014], ["C", 0.0004, 0.3362, 0.0145], ["Si", 0.1664, 0.6658, 0.0563], ["Si", 0.3324, 0.9998, 0.0562], ["Si", 0.1663, 0.1659, 0.0564], ["Si", 0.3329, 0.5004, 0.0571], ["Si", 0.5005, 0.8341, 0.0562], ["Si", 0.5, 0.3335, 0.0568], ["Si", 0.6673, 0.6673, 0.0571], ["Si", 0.8337, 0.0003, 0.0558], ["Si", 0.6662, 0.1667, 0.0562], ["Si", 0.8336, 0.5004, 0.0563], ["Si", 0.0002, 0.8338, 0.0563], ["Si", 0.0, 0.3345, 0.0565], ["C", 0.1667, 0.5, 0.0706], ["C", 0.3333, 0.8333, 0.0706], ["C", 0.1667, 1.0, 0.0706], ["C", 0.3333, 0.3333, 0.0706], ["C", 0.5, 0.6667, 0.0706], ["C", 0.5, 0.1667, 0.0706], ["C", 0.6667, 0.5, 0.0706], ["C", 0.8333, 0.8333, 0.0706], ["C", 0.6667, 1.0, 0.0706], ["C", 0.8333, 0.3333, 0.0706], ["C", 0.0, 0.6667, 0.0706], ["C", 0.0, 0.1667, 0.0706], ["Si", 0.1667, 0.5, 0.1132], ["Si", 0.3333, 0.8333, 0.1132], ["Si", 0.1667, 1.0, 0.1132], ["Si", 0.3333, 0.3333, 0.1132], ["Si", 0.5, 0.6667, 0.1132], ["Si", 0.5, 0.1667, 0.1132], ["Si", 0.6667, 0.5, 0.1132], ["Si", 0.8333, 0.8333, 0.1132], ["Si", 0.6667, 1.0, 0.1132], ["Si", 0.8333, 0.3333, 0.1132], ["Si", 0.0, 0.6667, 0.1132], ["Si", 0.0, 0.1667, 0.1132], ["C", 0.1667, 0.6667, 0.1274], ["C", 0.3333, 0.0, 0.1274], ["C", 0.1667, 0.1667, 0.1274], ["C", 0.3333, 0.5, 0.1274], ["C", 0.5, 0.8333, 0.1274], ["C", 0.5, 0.3333, 0.1274], ["C", 0.6667, 0.6667, 0.1274], ["C", 0.8333, 0.0, 0.1274], ["C", 0.6667, 0.1667, 0.1274], ["C", 0.8333, 0.5, 0.1274], ["C", 0.0, 0.8333, 0.1274], ["C", 0.0, 0.3333, 0.1274], ["Si", 0.1667, 0.6667, 0.1698], ["Si", 0.3333, 0.0, 0.1698], ["Si", 0.1667, 0.1667, 0.1698], ["Si", 0.3333, 0.5, 0.1698], ["Si", 0.5, 0.8333, 0.1698], ["Si", 0.5, 0.3333, 0.1698], ["Si", 0.6667, 0.6667, 0.1698], ["Si", 0.8333, 0.0, 0.1698], ["Si", 0.6667, 0.1667, 0.1698], ["Si", 0.8333, 0.5, 0.1698], ["Si", 0.0, 0.8333, 0.1698], ["Si", 0.0, 0.3333, 0.1698], ["C", 1.0, 0.5, 0.1838], ["C", 0.1667, 0.8333, 0.1838], ["C", 0.0, 0.0, 0.1838], ["C", 0.1667, 0.3333, 0.1838], ["C", 0.3333, 0.6667, 0.1838], ["C", 0.3333, 0.1667, 0.1838], ["C", 0.5, 0.5, 0.1838], ["C", 0.6667, 0.8333, 0.1838], ["C", 0.5, 1.0, 0.1838], ["C", 0.6667, 0.3333, 0.1838], ["C", 0.8333, 0.6667, 0.1838], ["C", 0.8333, 0.1667, 0.1838], ["Si", 1.0, 0.5, 0.2264], ["Si", 0.1667, 0.8333, 0.2264], ["Si", 0.0, 0.0, 0.2264], ["Si", 0.1667, 0.3333, 0.2264], ["Si", 0.3333, 0.6667, 0.2264], ["Si", 0.3333, 0.1667, 0.2264], ["Si", 0.5, 0.5, 0.2264], ["Si", 0.6667, 0.8333, 0.2264], ["Si", 0.5, 1.0, 0.2264], ["Si", 0.6667, 0.3333, 0.2264], ["Si", 0.8333, 0.6667, 0.2264], ["Si", 0.8333, 0.1667, 0.2264], ["C", 0.1667, 0.6667, 0.2406], ["C", 0.3333, 0.0, 0.2406], ["C", 0.1667, 0.1667, 0.2406], ["C", 0.3333, 0.5, 0.2406], ["C", 0.5, 0.8333, 0.2406], ["C", 0.5, 0.3333, 0.2406], ["C", 0.6667, 0.6667, 0.2406], ["C", 0.8333, 0.0, 0.2406], ["C", 0.6667, 0.1667, 0.2406], ["C", 0.8333, 0.5, 0.2406], ["C", 0.0, 0.8333, 0.2406], ["C", 0.0, 0.3333, 0.2406], ["H", 0.1667, 0.6667, 0.2646], ["H", 0.3333, 0.0, 0.2646], ["H", 0.1667, 0.1667, 0.2646], ["H", 0.3333, 0.5, 0.2646], ["H", 0.5, 0.8333, 0.2646], ["H", 0.5, 0.3333, 0.2646], ["H", 0.6667, 0.6667, 0.2646], ["H", 0.8333, 0.0, 0.2646], ["H", 0.6667, 0.1667, 0.2646], ["H", 0.8333, 0.5, 0.2646], ["H", 0.0, 0.8333, 0.2646], ["H", 0.0, 0.3333, 0.2646], ["Be", 0.1322, 0.0747, 0.9319], ["Al", 0.6531, 0.3487, 0.6883], ["O", 0.8128, 0.4092, 0.9069], ["Be", 0.5384, 0.3859, 0.7383], ["O", 0.9567, 0.3352, 0.7055], ["O", 0.53, 0.0061, 0.6538], ["Al", 0.0579, 0.1979, 0.7777], ["Al", 0.9767, 0.5127, 0.7138], ["O", 0.1424, 0.9114, 0.8073], ["O", 0.6693, 0.81, 0.9626], ["O", 0.5511, 0.3916, 0.813], ["O", 0.3265, 0.4795, 0.7133], ["O", 0.3561, 0.9676, 0.703], ["Be", 0.3627, 0.0156, 0.7365], ["Al", 0.3773, 0.8319, 0.772], ["O", 0.9885, 0.5037, 0.9614], ["Al", 0.8039, 0.4149, 0.7694], ["Be", 0.0581, 0.6652, 0.9466], ["O", 0.6566, 0.3419, 0.9631], ["O", 0.5228, 0.3909, 0.9129], ["O", 0.8547, 0.7877, 0.8137], ["Al", 0.9499, 0.1856, 0.8886], ["Al", 0.9944, 0.5128, 0.892], ["O", 0.9796, 0.5204, 0.7529], ["O", 0.1549, 0.8074, 0.9636], ["O", 0.3692, 0.6709, 0.8581], ["O", 0.7658, 0.2325, 0.756], ["O", 0.4426, 0.4645, 0.8616], ["O", 0.7636, 0.5655, 0.7735], ["Be", 0.1609, 0.0764, 0.6756], ["O", 0.4965, 0.4905, 0.7573], ["O", 0.0336, 0.3838, 0.9112], ["Be", 0.3306, 0.4204, 0.745], ["O", 0.3497, 0.19, 0.9624], ["Al", 0.7121, 0.8058, 0.8259], ["O", 0.7892, 0.149, 0.9075], ["Al", 0.1854, 0.8411, 0.6908], ["O", 0.4636, 0.4773, 0.6545], ["O", 0.8295, 0.4064, 0.8097], ["O", 0.839, 0.1964, 0.964], ["Al", 0.9151, 0.1233, 0.8294], ["O", 0.2464, 0.046, 0.7487], ["Al", 0.8372, 0.8327, 0.9468], ["O", 0.0286, 0.4952, 0.6515], ["Be", 0.106, 0.6287, 0.7735], ["O", 0.4784, 0.0063, 0.7561], ["O", 0.5006, 0.7531, 0.7004], ["Be", 0.5198, 0.3997, 0.8456], ["Al", 0.5058, 0.3554, 0.9516], ["O", 0.3389, 0.8553, 0.9095], ["Be", 0.4311, 0.4454, 0.8956], ["O", 0.8001, 0.7769, 0.6972], ["O", 0.3074, 0.1464, 0.6539], ["O", 0.3487, 0.4912, 0.917], ["Be", 0.8742, 0.9211, 0.7532], ["O", 0.5967, 0.3174, 0.7608], ["Be", 0.9431, 0.9197, 0.8796], ["Al", 0.6279, 0.3211, 0.8984], ["Al", 0.8594, 0.3113, 0.9351], ["Al", 0.5506, 0.6763, 0.769], ["O", 0.8138, 0.5103, 0.7014], ["O", 0.4002, 0.6889, 0.7548], ["Al", 0.8402, 0.1691, 0.7293], ["O", 0.9695, 0.8593, 0.765], ["O", 0.0027, 0.9919, 0.9602], ["Be", 0.6826, 0.7897, 0.8933], ["Be", 0.9353, 0.8652, 0.6742], ["O", 0.546, 0.7637, 0.9106], ["Al", 0.5655, 0.9817, 0.8275], ["Al", 0.4725, 0.6475, 0.9427], ["Be", 0.4835, 0.0542, 0.6829], ["O", 0.8394, 0.6847, 0.9631], ["O", 0.6313, 0.1786, 0.6947], ["O", 0.8644, 0.6926, 0.6537], ["Al", 0.1735, 0.3618, 0.9279], ["O", 0.4086, 0.8371, 0.8105], ["Be", 0.5995, 0.1535, 0.7697], ["O", 0.6464, 0.738, 0.8611], ["Al", 0.9951, 0.4195, 0.8249], ["Be", 0.1505, 0.9076, 0.7708], ["Be", 0.1717, 0.6449, 0.6629], ["Be", 0.4821, 0.6207, 0.85], ["Al", 0.1733, 0.8489, 0.8936], ["O", 0.9353, 0.2687, 0.8534], ["O", 0.6065, 0.3277, 0.8601], ["O", 0.5095, 0.3631, 0.7049], ["O", 0.3466, 0.6635, 0.9639], ["Be", 0.6357, 0.0814, 0.8958], ["O", 0.9178, 0.0349, 0.8647], ["Be", 0.8573, 0.7191, 0.7833], ["O", 0.2441, 0.8379, 0.8558], ["O", 0.0563, 0.6757, 0.9114], ["Be", 0.8066, 0.6427, 0.6861], ["O", 0.6363, 0.8173, 0.6523], ["O", 0.7019, 0.8181, 0.7491], ["Al", 0.6528, 0.3077, 0.8237], ["O", 0.0986, 0.1835, 0.9121], ["O", 0.0557, 0.8849, 0.8688], ["Be", 0.0047, 0.9234, 0.8039], ["O", 0.5409, 0.141, 0.9102], ["O", 0.14, 0.5849, 0.8038], ["O", 0.2191, 0.0042, 0.9187], ["O", 0.1675, 0.3366, 0.9652], ["O", 0.5042, 0.5123, 0.965], ["O", 0.3289, 0.6678, 0.6517], ["O", 0.7508, 0.0298, 0.7018], ["O", 0.2126, 0.1974, 0.7007], ["Be", 0.1465, 0.8887, 0.8408], ["O", 0.1797, 0.7979, 0.6517], ["Be", 0.3862, 0.6406, 0.7205], ["Al", 0.2428, 0.6944, 0.8356], ["O", 0.7299, 0.9798, 0.8189], ["O", 0.5553, 0.6731, 0.8076], ["Al", 0.0025, 0.3261, 0.6676], ["O", 0.0636, 0.5487, 0.8558], ["O", 0.9978, 0.2875, 0.8002], ["O", 0.5908, 0.1377, 0.8082], ["O", 0.0222, 0.0738, 0.8065], ["O", 0.0788, 0.9158, 0.6922], ["O", 0.1992, 0.786, 0.7619], ["Al", 0.3527, 0.3658, 0.6849], ["Al", 0.4384, 0.8073, 0.8862], ["Al", 0.6873, 0.8435, 0.7082], ["O", 0.9998, 0.007, 0.6531], ["O", 0.669, 0.3599, 0.6506], ["Be", 0.485, 0.7407, 0.6664], ["O", 0.566, 0.9755, 0.8678], ["O", 0.2183, 0.2761, 0.7572], ["O", 0.9328, 0.0894, 0.7484], ["Al", 0.3836, 0.009, 0.9328], ["O", 0.1578, 0.3301, 0.6534], ["O", 0.8338, 0.8423, 0.9075], ["Be", 0.2113, 0.1551, 0.734], ["Be", 0.5979, 0.4538, 0.7821], ["Be", 0.6991, 0.0966, 0.6751], ["O", 0.1375, 0.6566, 0.6983], ["O", 0.8368, 0.1851, 0.6522], ["O", 0.4808, 0.0016, 0.9633]]}, "definitions": "The barrier for holes is the channel's valence edge less the insulator's, and that for electrons is the insulator's conduction edge less the channel's. By our own rule, the glass's valence edge passes over one filled level for every 20 anions, which in oxides usually puts it 0.2 to 0.7 eV under the highest, and with nitrogen can put it further. Its conduction edge passes over up to as many empty levels that are spread over fewer than ten atoms.", "run_times": ["r²SCAN and HSE06 on the channel's crystal (8 atoms): 8 s on 16 vCPUs (Intel Xeon).", "melt, quench and vibrations of the glass with PET-MAD, 6 runs (135 atoms): 2,128 to 3,064 s each on 4 vCPUs (AMD EPYC).", "r²SCAN relaxation of the glass in the DFT code, 6 runs (135 atoms): 170 to 282 s each on 16 vCPUs (AMD EPYC, Intel Xeon).", "levels of the glass in the DFT code, once with HSE06 and twice with dielectric-dependent PBE0, 6 runs (135 atoms): 142 to 281 s each on 16 vCPUs (AMD EPYC, Intel Xeon).", "melt and quench of the insulator on the channel with PET-MAD, 10 runs (306 atoms): 1,136 to 3,053 s each on 16 vCPUs (AMD EPYC, Intel Xeon).", "r²SCAN relaxation of the stack in the DFT code, 10 runs (402 atoms): 158 to 465 s each on 16 vCPUs (Intel Xeon)."]}